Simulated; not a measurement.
{"formula": "C8H6Cl3NO", "space_group": "Pc", "property": "effective masses", "method": {"name": "r²SCAN+rVV10 without spin–orbit coupling or phonons, as the bare bands' conductivity masses, averaged over each edge's carriers at 300 K", "program": "The DFT code and BoltzTraP2 26.3.1"}, "notes": ["A carrier's mass is the harmonic mean over directions.", "The distance to the next band is the least at one k-point, among the states within 0.1 eV of the edge.", "A density-of-states mass gives the effective density of states at 300 K, and can lie under the conductivity mass where a band isn't parabolic.", "Coordinates of k are in the reciprocal axes of the conventional cell.", "The remaining notes are on the crystal's structure and ground state.", "In a crystal of molecules, the gap in r²SCAN+rVV10 was typically 35 to 45% narrower than by G₀W₀ in our tests."], "structure": {"cell": {"a": 3.723, "b": 12.54, "c": 9.565, "beta": 102.02}, "sites": [["C", "2a", 0, 0.0062, 0], ["C", "2a", -0.0392, 0.111, 0.0711], ["C", "2a", 0.1827, 0.3713, 0.5808], ["C", "2a", 0.1885, 0.2659, 0.6249], ["C", "2a", 0.7941, 0.321, 0.3567], ["C", "2a", 0.7975, 0.2161, 0.4027], ["C", "2a", 0.9852, 0.3993, 0.4463], ["C", "2a", 0.996, 0.1865, 0.5373], ["H", "2a", 0.0683, 0.1749, 0.0147], ["H", "2a", 0.0909, 0.1105, 0.1841], ["H", "2a", 0.3341, 0.4313, 0.6503], ["H", "2a", 0.6406, 0.1565, 0.3347], ["H", "2a", 0.6688, 0.1262, 0.0644], ["H", "2a", 1.0119, 0.0683, 0.6917], ["O", "2a", 0.0295, 0.0008, 0.3747], ["N", "2a", 0.995, 0.0811, 0.585], ["Cl", "2a", 0.4445, 0.2325, 0.7913], ["Cl", "2a", 0.5464, 0.3532, 0.1889], ["Cl", "2a", 0.9791, 0.4694, 0.8935]], "relaxed_in": "r²SCAN+rVV10", "starting_structure": "a measured one from the Crystallography Open Database"}, "values": {"electron_mass_mₑ": 4.1, "electron_masses_by_direction_mₑ": {"at 27° from [10−1]": 3.6, "along b": 4.0, "at 21° from [101]": 4.8}, "electron_density_of_states_mass_mₑ": 3.3, "effective_density_of_conduction_states_at_300_K_per_cm3": 1.5e+20, "conduction_bottom_at": "zone-boundary point k = (0.5, 0, 0)", "distance_to_the_next_conduction_band_eV": 0.0, "hole_mass_mₑ": 5.0, "hole_masses_by_direction_mₑ": {"along a": 1.9, "along b": 24, "normal to the ab plane": 31}, "hole_density_of_states_mass_mₑ": 5.8, "effective_density_of_valence_states_at_300_K_per_cm3": 3.5e+20, "valence_top_at": "zone-boundary point k = (0, 0.5, 0)", "distance_to_the_next_valence_band_eV": 0.0}, "ground_state": {"method": "r²SCAN+rVV10", "program": "dft", "energy_above_hull_meV_per_atom": 240, "magnetic_order": "none"}, "notes_on_the_results": {"notes": ["The remaining notes are on the crystal's structure and ground state.", "Its volume ends 7% smaller than in the measured structure from which it began. The calculation leaves out thermal and zero-point expansion."], "on_the_method": {"known_error": "We have no test on crystals of molecules or on bands as narrow as its electrons' and holes', whose masses depend strongly on the functional, and whose real carriers often hop as small polarons."}}, "run_times": {"this_property": ["r²SCAN+rVV10 single point with band energies, 5 runs (38 atoms, 20 k-points): from 21 s (bands at 61 k-points) to 50 s (bands at 320 k-points) on 16 vCPUs (AMD EPYC), summing to 3.0 min.", "BoltzTraP2, band interpolation and Boltzmann transport (38 atoms, 6 bands, 306 irreducible k-points): 4 s on 4 vCPUs (AMD EPYC).", "Together these used 49 vCPU-minutes."]}}